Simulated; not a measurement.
{"series": "Responses to fields and strains: Hf0.5Zr0.5O2 with n Si on cation sites, in a cell of 32 formula units, as a (001) film at 0% strain", "what_changes": "the number n", "about": "These values are gathered from the members' own records, and the series may have further members that aren't given here. A pair of members is compared in the methods that have both. The methods disagree on it if two put it in opposite orders, each by more than any stated margin, and it's otherwise too close to tell if one is within that margin. Signs are counted likewise. A percentage is null where the mean size is within the margin. Agreement between methods doesn't show that they're right.", "quantities": [{"quantity": "the tetragonal phase's static permittivity normal to the film, with its fourfold axis in the film's plane", "methods_and_checks": ["DFT, for one domain at 0 K, from structures that the learned potential PET-MAD proposed. Each functional has its own relaxations. Against measurements, the static permittivity of stress-free cells in r²SCAN+rVV10 had errors of −31 to +145% (8 values) in HfO2 and its alloys and −11 to +27% (6 values) in ZrO2 and its alloys."], "members": [{"member": "n = 0 (Hf16Zr16O64)", "r²SCAN+rVV10": 91.2, "r²SCAN": 117.8, "PBEsol": 100.1, "LDA": 71.7}, {"member": "n = 2 (Hf15Zr15Si2O64)", "note": "In every method the tetragonal cell has distorted with the cell's own period, and only 43 to 47% of the Hf and Zr that could have eight bonds keep them. That can halve its permittivity. The tetragonal phase's ions don't respond linearly to fields of ±1 MV/cm in r²SCAN+rVV10, so its linear values may hold only for much smaller ones.", "r²SCAN+rVV10": 34.8, "r²SCAN": 35.7, "PBEsol": 36.7, "LDA": 36.0}], "agreement": {"margin": 0.7, "all methods": {"on_each_member's_sign": {"agree": 2, "disagree": 0}, "on_each_pair's_order": {"agree": 1, "disagree": 0}}, "r²SCAN against r²SCAN+rVV10": {"on_each_member's_sign": {"agree": 2, "disagree": 0}, "on_each_pair's_order": {"agree": 1, "disagree": 0}, "mean_difference": 13.8, "mean_absolute_difference_as_percent_of_the_mean_size": 21.8, "mean_absolute_difference_in_changes_between_members_as_percent_of_their_mean_size": 45.6}, "PBEsol against r²SCAN+rVV10": {"on_each_member's_sign": {"agree": 2, "disagree": 0}, "on_each_pair's_order": {"agree": 1, "disagree": 0}, "mean_difference": 5.4, "mean_absolute_difference_as_percent_of_the_mean_size": 8.6, "mean_absolute_difference_in_changes_between_members_as_percent_of_their_mean_size": 12.4}, "LDA against r²SCAN+rVV10": {"on_each_member's_sign": {"agree": 2, "disagree": 0}, "on_each_pair's_order": {"agree": 1, "disagree": 0}, "mean_difference": -9.15, "mean_absolute_difference_as_percent_of_the_mean_size": 16.4, "mean_absolute_difference_in_changes_between_members_as_percent_of_their_mean_size": 36.7}}}]}